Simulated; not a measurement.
{"material": "amorphous SiO₂/largely crystalline HfO₂ with an oxide layer of 75% Rb and 25% Ge", "family": "dipole layers between amorphous silica and largely crystalline hafnia", "design": {"dopant": "Rb", "codopant": "Ge", "share": 25}, "added_cations_1e14_per_cm2": {"Ge": 1.81, "Rb": 5.44}, "method": "Learned potentials made this structure. NEP89 quenched the two films, and PET-MAD relaxed them, and then, with every mass set to 25 u, melted the middle of the stack at 5000 K, held it at 3200 K for 4.5 ps, cooled it to 1400 K in 9 ps and then to 100 K, and relaxed it. r²SCAN at 500 eV (PAW, Γ point, dipole correction) then relaxed it for up to 12 steps, towards 0.12 eV/Å. Atoms tagged 0 stayed where the potentials put them, and those tagged 2 moved as one body. The undoped stacks' and crystalline oxides' values were calculated beforehand in the DFT code, with the same PAW files. A threshold shift is the vacuum step of a blank, which is the same stack with a layer of HfO₂, less this stack's.", "check_against_measurements": "This method missed its check: for six elements, differences between mean shifts were 0.32 V off, where 0.25 was allowed and predicting no change gives 0.44. That supports a large change's direction, and not its size. The other quantities are unchecked. No measured shift was compared for Ge. No measured shift was compared for Rb.", "limits": "There is no silicon channel, gate metal or fixed charge, and the layer was put at the interface by hand. The potentials have no explicit long-range electrostatics. PET-MAD's energies favour large dipoles more than r²SCAN's do, so it probably exaggerates differences between layers. The slab's free faces can set its gap. The melt's height is fixed by an assumed volume for each oxide, which the added thickness mostly repeats.", "note": "This is one small glass. Its step scatters from glass to glass by 0.6 to 1.2 V, depending on the layer, so only the mean of many is a prediction. A state's shares are as the DFT code divides it among the atoms, and another division would give other shares.", "zero_of_the_shifts": "The blank only adds HfO₂ to HfO₂, which should shift nothing, yet its vacuum step lies 0.26 ± 0.05 V from that of the stack with no layer, for an unknown cause. So the zero of these shifts is unsure by about that much, and those from the blank were mostly more negative than the measured ones.", "threshold_shift_of_all_cells_V": {"mean": -1.638, "standard_error": 0.102, "cells": 123, "mean_from_the_stack_with_no_layer": -1.373}, "r2SCAN": {"vacuum_step_hafnia_less_silica_eV": 3.389, "slab_gap_eV": 0.636, "highest_filled_state_shares": {"O": 0.94, "Si": 0.0, "Hf": 0.05, "Rb": 0.02, "Ge": 0.0}, "lowest_empty_state_shares": {"O": 0.71, "Si": 0.28, "Hf": 0.0, "Rb": 0.01, "Ge": 0.0}, "threshold_shift_V": -4.443, "largest_force_left_eV_per_angstrom": 0.106, "dopants": {"Ge": {"effective_coordination_number": 4.52, "oxygen_bond_angstrom": 1.814, "share_of_its_oxygens_on_Si": 0.0, "share_of_its_oxygens_on_Hf": 0.89}, "Rb": {"effective_coordination_number": 5.25, "oxygen_bond_angstrom": 2.899, "share_of_its_oxygens_on_Si": 0.17, "share_of_its_oxygens_on_Hf": 0.78}}, "Si_O_Si_bridges": 48, "oxygens_on_one_Si": 0, "O_O_bonds": 0}, "structure_from_the_learned_potentials": {"cell_angstrom": [10.5, 10.5, 29.0], "elements": "O Si O O O Si Si Si Si O O Si O O Si O O Si O O O Si O O O O O Si Si Si O O O O O Si O Si O Si O O O Si Si O O O Si Si O O Si O Si O O O O O O Si O O Si O O O O O O Si Hf O O Hf O Hf O Hf O O Hf O Hf O O O O O Hf Hf Hf O O Hf O O O Hf O Hf O Hf O O O O Hf Hf Hf Hf O Hf O O O Hf O O O O O Hf O Hf O O O O Hf O O O O Hf O O O O O Hf O O Rb Rb O Rb O O O Ge O Ge O Rb Rb Rb O", "tags": "000101101000011110101101111000110100010111000001100111101000011001010111222211211122221111112221221122221111221112222112212122111112211121222211111111111111111", "positions_angstrom": [[9.705, 2.914, 5.09], [5.353, 4.503, 6.501], [2.316, 9.972, 5.615], [6.133, 3.731, 10.428], [0.91, 6.389, 7.431], [9.221, 6.258, 11.638], [5.27, 10.448, 11.498], [0.956, 6.766, 5.832], [1.593, 7.048, 11.442], [6.154, 0.969, 7.697], [7.594, 1.298, 5.528], [10.492, 2.656, 8.241], [0.578, 3.699, 7.145], [7.672, 8.628, 10.092], [4.94, 2.665, 10.7], [1.498, 7.241, 9.843], [2.204, 10.085, 10.011], [9.18, 1.547, 5.867], [5.299, 10.083, 9.915], [6.654, 5.392, 6.122], [1.08, 3.675, 11.511], [2.3, 9.902, 11.621], [1.204, 1.643, 8.619], [1.03, 0.207, 12.267], [8.117, 7.315, 12.319], [5.597, 1.538, 11.683], [9.122, 4.634, 11.873], [7.882, 5.614, 7.127], [3.874, 9.891, 6.152], [2.011, 6.292, 8.617], [0.165, 6.763, 12.145], [6.43, 6.274, 9.799], [5.508, 2.968, 5.984], [2.579, 5.795, 11.743], [10.183, 0.298, 5.517], [0.75, 9.684, 6.081], [4.953, 0.424, 5.449], [7.757, 7.177, 9.384], [9.308, 1.839, 7.466], [2.4, 4.392, 10.918], [10.176, 0.079, 10.008], [3.678, 3.488, 11.284], [0.666, 5.363, 5.008], [6.073, 1.426, 6.131], [3.725, 6.947, 6.314], [9.153, 5.271, 6.283], [5.13, 4.514, 8.122], [2.236, 4.827, 9.351], [10.009, 3.41, 11.191], [10.303, 4.247, 5.824], [4.221, 5.457, 5.857], [9.881, 3.334, 9.587], [0.996, 0.086, 9.03], [8.934, 9.888, 12.155], [6.316, 4.744, 9.195], [3.804, 10.355, 7.716], [9.604, 1.974, 11.856], [2.442, 7.147, 5.378], [4.506, 8.368, 6.077], [0.769, 9.697, 7.714], [0.193, 8.203, 5.615], [7.789, 8.844, 11.706], [6.342, 9.429, 12.211], [7.91, 7.113, 7.778], [4.909, 0.551, 8.666], [2.213, 8.359, 12.11], [7.689, 4.542, 8.349], [4.387, 1.923, 9.374], [3.37, 6.848, 7.91], [3.779, 10.316, 12.125], [9.071, 6.475, 10.045], [10.049, 0.426, 11.587], [0.923, 6.539, 23.553], [0.914, 2.537, 21.985], [0.922, 5.062, 22.169], [4.42, 1.285, 23.565], [1.051, 1.129, 18.039], [4.532, 7.884, 19.69], [2.672, 5.388, 23.985], [2.442, 10.205, 18.448], [8.707, 1.975, 17.756], [3.096, 5.197, 16.541], [6.17, 3.948, 22.459], [6.172, 0.137, 23.991], [0.919, 1.282, 23.565], [7.918, 10.316, 22.171], [5.095, 4.617, 14.48], [2.627, 3.711, 20.323], [1.234, 6.14, 18.878], [0.962, 3.673, 18.185], [4.498, 8.956, 16.536], [7.858, 8.072, 19.873], [7.921, 6.538, 23.556], [4.417, 7.786, 21.977], [0.92, 10.317, 22.163], [4.507, 2.061, 19.873], [2.669, 2.579, 23.939], [7.916, 2.538, 21.979], [3.004, 10.251, 16.427], [5.965, 4.974, 18.892], [6.173, 7.828, 23.933], [7.92, 1.287, 23.563], [4.422, 10.313, 22.176], [2.67, 3.947, 22.463], [9.792, 3.811, 20.277], [9.754, 10.249, 16.034], [6.449, 6.601, 19.905], [7.976, 9.632, 18.475], [6.17, 9.2, 22.461], [9.67, 9.203, 22.449], [9.688, 0.206, 17.851], [0.908, 2.338, 19.809], [9.709, 5.415, 16.458], [4.421, 6.533, 23.56], [2.664, 7.831, 23.93], [9.663, 2.583, 23.941], [7.916, 7.788, 21.97], [0.705, 7.821, 19.82], [7.882, 4.338, 18.555], [9.672, 5.393, 23.983], [4.42, 5.062, 22.17], [3.333, 8.241, 17.994], [9.671, 7.834, 23.92], [2.69, 4.744, 18.506], [4.417, 2.534, 21.98], [2.669, 9.199, 22.455], [2.618, 8.808, 20.281], [4.534, 7.395, 15.254], [9.301, 6.871, 19.088], [5.969, 10.423, 16.561], [9.854, 5.061, 18.312], [9.672, 0.139, 23.981], [6.171, 5.387, 23.984], [9.632, 8.941, 20.456], [5.926, 5.575, 16.962], [8.174, 2.521, 19.645], [2.666, 0.136, 23.984], [6.116, 9.15, 20.396], [7.92, 5.066, 22.168], [0.923, 7.788, 21.966], [6.168, 2.579, 23.934], [9.669, 3.95, 22.464], [9.72, 1.234, 19.993], [2.63, 1.169, 19.99], [0.608, 2.303, 15.62], [8.034, 7.86, 16.091], [6.485, 1.298, 19.339], [1.152, 7.551, 15.992], [5.804, 8.419, 18.078], [4.413, 3.39, 18.361], [0.684, 9.094, 18.326], [6.266, 10.284, 18.354], [4.478, 0.167, 18.771], [4.625, 5.645, 15.774], [4.102, 5.966, 19.324], [7.652, 3.678, 15.753], [5.179, 6.471, 12.601], [4.37, 2.153, 15.805], [6.11, 3.558, 20.373]]}, "structure_after_r2SCAN": {"cell_angstrom": [10.5, 10.5, 29.0], "elements": "O Si O O O Si Si Si Si O O Si O O Si O O Si O O O Si O O O O O Si Si Si O O O O O Si O Si O Si O O O Si Si O O O Si Si O O Si O Si O O O O O O Si O O Si O O O O O O Si Hf O O Hf O Hf O Hf O O Hf O Hf O O O O O Hf Hf Hf O O Hf O O O Hf O Hf O Hf O O O O Hf Hf Hf Hf O Hf O O O Hf O O O O O Hf O Hf O O O O Hf O O O O Hf O O O O O Hf O O Rb Rb O Rb O O O Ge O Ge O Rb Rb Rb O", "tags": "000101101000011110101101111000110100010111000001100111101000011001010111222211211122221111112221221122221111221112222112212122111112211121222211111111111111111", "positions_angstrom": [[9.705, 2.914, 5.09], [5.353, 4.503, 6.501], [2.316, 9.972, 5.615], [6.133, 3.724, 10.416], [0.91, 6.389, 7.431], [9.223, 6.253, 11.623], [5.272, 10.44, 11.496], [0.956, 6.766, 5.832], [1.613, 7.05, 11.439], [6.154, 0.969, 7.697], [7.594, 1.298, 5.528], [10.492, 2.656, 8.241], [0.578, 3.699, 7.145], [7.672, 8.635, 10.085], [4.946, 2.656, 10.706], [1.515, 7.25, 9.828], [2.212, 10.09, 10.002], [9.18, 1.547, 5.867], [5.292, 10.075, 9.901], [6.654, 5.392, 6.122], [1.08, 3.658, 11.465], [2.301, 9.915, 11.628], [1.204, 1.643, 8.619], [1.025, 0.218, 12.237], [8.113, 7.3, 12.283], [5.624, 1.524, 11.651], [9.126, 4.633, 11.828], [7.882, 5.614, 7.127], [3.874, 9.891, 6.152], [2.011, 6.292, 8.617], [0.171, 6.762, 12.091], [6.423, 6.28, 9.772], [5.508, 2.968, 5.984], [2.594, 5.793, 11.72], [10.183, 0.298, 5.517], [0.75, 9.684, 6.081], [4.953, 0.424, 5.449], [7.757, 7.184, 9.391], [9.308, 1.839, 7.466], [2.406, 4.389, 10.916], [10.167, 0.072, 9.993], [3.671, 3.467, 11.251], [0.666, 5.363, 5.008], [6.073, 1.426, 6.131], [3.725, 6.947, 6.314], [9.153, 5.271, 6.283], [5.13, 4.514, 8.122], [2.24, 4.828, 9.334], [10.006, 3.405, 11.18], [10.303, 4.247, 5.824], [4.221, 5.457, 5.857], [9.873, 3.345, 9.561], [0.994, 0.085, 9.047], [8.928, 9.881, 12.128], [6.317, 4.747, 9.205], [3.804, 10.355, 7.716], [9.582, 1.968, 11.806], [2.442, 7.147, 5.378], [4.506, 8.368, 6.077], [0.769, 9.697, 7.714], [0.193, 8.203, 5.615], [7.782, 8.832, 11.714], [6.335, 9.419, 12.195], [7.91, 7.113, 7.778], [4.909, 0.551, 8.666], [2.221, 8.37, 12.083], [7.689, 4.542, 8.349], [4.402, 1.926, 9.357], [3.37, 6.848, 7.91], [3.777, 10.345, 12.108], [9.071, 6.466, 10.021], [10.039, 0.42, 11.586], [0.939, 6.293, 23.542], [0.931, 2.291, 21.974], [0.939, 4.816, 22.158], [4.437, 1.039, 23.554], [1.06, 0.892, 18.004], [4.551, 7.643, 19.696], [2.689, 5.142, 23.974], [2.457, 9.974, 18.43], [8.73, 1.722, 17.731], [3.05, 4.92, 16.524], [6.186, 3.702, 22.448], [6.189, -0.109, 23.98], [0.935, 1.036, 23.554], [7.935, 10.07, 22.16], [4.954, 4.42, 14.372], [2.662, 3.456, 20.311], [1.234, 5.898, 18.895], [0.984, 3.435, 18.218], [4.513, 8.719, 16.53], [7.883, 7.832, 19.875], [7.937, 6.292, 23.544], [4.434, 7.54, 21.966], [0.937, 10.071, 22.152], [4.514, 1.82, 19.876], [2.686, 2.333, 23.928], [7.932, 2.292, 21.968], [3.03, 10.013, 16.385], [5.976, 4.726, 18.888], [6.19, 7.582, 23.922], [7.936, 1.041, 23.552], [4.438, 10.067, 22.165], [2.687, 3.701, 22.452], [9.795, 3.57, 20.246], [9.745, 9.955, 15.976], [6.471, 6.364, 19.862], [7.998, 9.395, 18.454], [6.187, 8.954, 22.45], [9.686, 8.957, 22.438], [9.709, -0.053, 17.794], [0.919, 2.077, 19.817], [9.745, 5.036, 16.467], [4.438, 6.287, 23.549], [2.681, 7.585, 23.919], [9.679, 2.337, 23.93], [7.933, 7.542, 21.959], [0.729, 7.6, 19.823], [7.88, 4.086, 18.537], [9.688, 5.147, 23.972], [4.436, 4.816, 22.159], [3.349, 8.007, 17.973], [9.687, 7.588, 23.909], [2.7, 4.504, 18.544], [4.434, 2.288, 21.969], [2.686, 8.953, 22.444], [2.628, 8.563, 20.254], [4.5, 7.138, 15.24], [9.299, 6.66, 18.997], [5.992, 10.183, 16.538], [9.861, 4.81, 18.361], [9.688, -0.107, 23.97], [6.187, 5.141, 23.972], [9.654, 8.693, 20.435], [5.902, 5.273, 16.898], [8.177, 2.265, 19.643], [2.682, -0.11, 23.973], [6.14, 8.92, 20.363], [7.936, 4.82, 22.157], [0.939, 7.542, 21.956], [6.184, 2.333, 23.923], [9.685, 3.704, 22.453], [9.722, 0.984, 19.966], [2.638, 0.915, 19.975], [0.569, 2.358, 15.786], [8.062, 7.52, 16.236], [6.495, 1.059, 19.322], [1.193, 7.261, 16.097], [5.814, 8.173, 18.056], [4.418, 3.146, 18.354], [0.704, 8.863, 18.31], [6.283, 10.029, 18.348], [4.494, -0.073, 18.743], [4.567, 5.377, 15.763], [4.12, 5.736, 19.296], [7.625, 3.327, 15.832], [5.211, 6.403, 12.761], [4.35, 1.895, 15.907], [6.118, 3.318, 20.349]]}, "run_times": ["melt and quench of 2 cells with the learned potential PET-MAD, 64 runs (159 atoms): 2,054 to 6,371 s each on 4 vCPUs (AMD EPYC, Intel Xeon).", "r²SCAN relaxation, 125 runs (159 atoms): 105 to 773 s each on 16 vCPUs (AMD EPYC, Intel Xeon).", "HSE06 single point, 4 runs (159 atoms): 440 to 1,208 s each on 16 vCPUs (AMD EPYC, Intel Xeon)."]}